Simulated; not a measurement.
{"formula": "C11H14BrNO3S", "space_group": "P-1", "property": "Bader charges", "method": {"name": "r²SCAN+rVV10, with Bader's analysis of the density", "program": "our DFT code", "known_error": "In our tests on over 100 crystals, our DFT code's and VASP's mean charges of an element differed by 0.01 e in the median, and by about 0.3 e at most, in perchlorates, where our DFT code's match a calculation with all the electrons."}, "notes": ["Sites are numbered by element in the order of the structure's list, and are given only where an element's atoms differ by 0.05 e or more.", "A Bader charge is not an oxidation state: in a salt it's usually smaller, and in an alloy it also counts how the atoms share the space.", "Our own script averages the atoms' charges, and gives any maximum of the density on a bond between two like atoms of a non-metal or metalloid to those atoms.", "The remaining notes are on the crystal's structure and ground state.", "In a crystal of molecules, the gap in r²SCAN+rVV10 was typically 35 to 45% narrower than by G₀W₀ in our tests."], "values": {"mean_charges_e": {"C": 0.11, "H": 0.08, "O": -1.33, "N": -1.46, "S": 3.17, "Br": -0.08}, "charges_of_unlike_sites_e": {"C1": 0.01, "C2": -0.12, "C3": 0.03, "C4": -0.04, "C5": -0.19, "C6": 0.03, "C7": 0.0, "C8": -0.02, "C9": 0.07, "C10": -0.02, "C11": 1.48, "H1": 0.03, "H2": 0.12, "H3": 0.02, "H4": 0.03, "H5": 0.12, "H6": 0.51, "H7": 0.02, "H8": 0.09, "H9": 0.03, "H10": 0.09, "H11": 0.01, "H12": 0.01, "H13": 0.04, "H14": 0.0, "O1": -1.39, "O2": -1.23, "O3": -1.37}, "mean_basin_volumes_Å3": {"C": 9.5, "H": 6.4, "O": 17.9, "N": 13.0, "S": 5.6, "Br": 37.1}}, "structure": {"cell": {"a": 5.792, "b": 10.788, "c": 10.788, "alpha": 67.94, "beta": 79.37, "gamma": 87.62}, "sites": [["C", "2i", 0.0023, 0.2049, 0.1658], ["C", "2i", 0.0132, 0.594, 0.7895], ["C", "2i", 0.0921, 0.2854, 0.221], ["C", "2i", 0.1525, 0.1705, 0.5964], ["C", "2i", 0.1921, 0.7539, 0.8966], ["C", "2i", 0.2079, 0.5518, 0.8514], ["C", "2i", 0.2993, 0.634, 0.9046], ["C", "2i", 0.4227, 0.7961, 0.5109], ["C", "2i", 0.4038, 0.1759, 0.6219], ["C", "2i", 0.4305, 0.285, 0.6774], ["C", "2i", 0.4522, 0.0397, 0.7245], ["H", "2i", 0.0199, 0.1529, 0.6879], ["H", "2i", 0.0865, 0.1119, 0.1718], ["H", "2i", 0.119, 0.2669, 0.5204], ["H", "2i", 0.1323, 0.0928, 0.5568], ["H", "2i", 0.2423, 0.2532, 0.2705], ["H", "2i", 0.191, 0.068, 0.8752], ["H", "2i", 0.2421, 0.7937, 0.4963], ["H", "2i", 0.2871, 0.4573, 0.858], ["H", "2i", 0.3001, 0.2743, 0.768], ["H", "2i", 0.4528, 0.6064, 0.9519], ["H", "2i", 0.4089, 0.3827, 0.5995], ["H", "2i", 0.3955, 0.7172, 0.2965], ["H", "2i", 0.4397, 0.8714, 0.5537], ["H", "2i", 0.459, 0.6986, 0.5841], ["O", "2i", 0.1167, 0.8647, 0.079], ["O", "2i", 0.4089, 0.0386, 0.3016], ["O", "2i", 0.5235, 0.8084, 0.003], ["N", "2i", 0.3173, 0.0066, 0.8538], ["S", "2i", 0.2977, 0.8539, 0.9721], ["Br", "2i", 0.117, 0.5166, 0.283]], "relaxed_in": "r²SCAN+rVV10", "starting_structure": "a measured one from the Crystallography Open Database"}, "ground_state": {"method": "r²SCAN+rVV10", "program": "our DFT code", "energy_above_hull_meV_per_atom": 221, "magnetic_order": "none"}, "notes_on_the_results": {"notes": ["The remaining notes are on the crystal's structure and ground state.", "Its volume ends 8% smaller than in the measured structure from which it began. The calculation leaves out thermal and zero-point expansion."]}, "run_times": {"this_property": ["Our DFT code, r²SCAN+rVV10 single point with Bader charges (62 atoms, 72 k-points): 43 s on 16 vCPUs (AMD EPYC)."]}}